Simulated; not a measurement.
{"material": "amorphous SiO₂/largely crystalline HfO₂ with an oxide layer of 75% Ag and 25% C", "family": "dipole layers between amorphous silica and largely crystalline hafnia", "design": {"dopant": "C", "codopant": "Ag", "share": 75}, "added_cations_1e14_per_cm2": {"Ag": 5.44, "C": 1.81}, "method": "Learned potentials made this structure. NEP89 quenched the two films, and PET-MAD relaxed them, and then, with every mass set to 25 u, melted the middle of the stack at 5000 K, held it at 3200 K for 4.5 ps, cooled it to 1400 K in 9 ps and then to 100 K, and relaxed it. r²SCAN at 500 eV (PAW, Γ point, dipole correction) then relaxed it for up to 12 steps, towards 0.12 eV/Å. Atoms tagged 0 stayed where the potentials put them, and those tagged 2 moved as one body. The undoped stacks' and crystalline oxides' values were calculated beforehand in the DFT code, with the same PAW files. A threshold shift is the vacuum step of a blank, which is the same stack with a layer of HfO₂, less this stack's. In trials with C alone, no chain of bonds joined the silica to the hafnia in 12 of 16 cells. The shift of such a cell is that of two separate faces with the oxide between them, and not of a bonded gate stack. About half of the carbon was free CO₂.", "check_against_measurements": "This method missed its check: for six elements, differences between mean shifts were 0.32 V off, where 0.25 was allowed and predicting no change gives 0.44. That supports a large change's direction, and not its size. The other quantities are unchecked. No measured shift was compared for Ag. No measured shift was compared for C.", "limits": "There is no silicon channel, gate metal or fixed charge, and the layer was put at the interface by hand. The potentials have no explicit long-range electrostatics. PET-MAD's energies favour large dipoles more than r²SCAN's do, so it probably exaggerates differences between layers. The slab's free faces can set its gap. The melt's height is fixed by an assumed volume for each oxide, which the added thickness mostly repeats.", "note": "This is one small glass. Its step scatters from glass to glass by 0.6 to 1.2 V, depending on the layer, so only the mean of many is a prediction. A state's shares are as the DFT code divides it among the atoms, and another division would give other shares.", "zero_of_the_shifts": "The blank only adds HfO₂ to HfO₂, which should shift nothing, yet its vacuum step lies 0.26 ± 0.05 V from that of the stack with no layer, for an unknown cause. So the zero of these shifts is unsure by about that much, and those from the blank were mostly more negative than the measured ones.", "threshold_shift_of_all_cells_V": {"mean": -0.906, "standard_error": 0.093, "cells": 125, "mean_from_the_stack_with_no_layer": -0.631}, "r2SCAN": {"vacuum_step_hafnia_less_silica_eV": 1.425, "slab_gap_eV": 1.725, "highest_filled_state_shares": {"O": 0.57, "Si": 0.0, "Hf": 0.03, "Ag": 0.4, "C": 0.0}, "lowest_empty_state_shares": {"O": 0.52, "Si": 0.17, "Hf": 0.02, "Ag": 0.27, "C": 0.02}, "threshold_shift_V": -3.28, "largest_force_left_eV_per_angstrom": 0.764, "dopants": {"Ag": {"effective_coordination_number": 3.05, "oxygen_bond_angstrom": 2.315, "share_of_its_oxygens_on_Si": 0.08, "share_of_its_oxygens_on_Hf": 0.85}, "C": {"effective_coordination_number": 2.0, "oxygen_bond_angstrom": 1.164, "share_of_its_oxygens_on_Si": 0.0, "share_of_its_oxygens_on_Hf": 0.0}}, "Si_O_Si_bridges": 47, "oxygens_on_one_Si": 2, "O_O_bonds": 0}, "structure_from_the_learned_potentials": {"cell_angstrom": [10.5, 10.5, 29.0], "elements": "O O O O O O O O O O Si O O Si O Si O Si Si Si O O Si O Si Si O O O O O O O O O Si Si Si Si O O O O Si Si Si Si O O O O O O Si O Si Si Si O Si Si O O O Si O O O O O O O Hf O O Hf O O O Hf Hf O Hf O Hf Hf Hf Hf O Hf O O Hf O O O Hf Hf Hf O O O O O O O O O O O O Hf Hf O Hf Hf O O O Hf O O Hf O O O O O Hf O O O O O O Hf O O Hf O O O O Hf Ag O C O Ag Ag O O Ag O O Ag O Ag C", "tags": "000000101001100110010111001110000001011111110011010100101011101010111111111211222211112211212122112222211112221211221211111121212122122122112222111111111111111", "positions_angstrom": [[5.554, 1.892, 6.224], [6.562, 4.452, 5.715], [10.26, 9.547, 7.661], [0.335, 1.472, 8.78], [4.855, 10.169, 7.588], [3.696, 0.195, 5.247], [8.892, 4.745, 12.33], [0.95, 10.071, 5.334], [0.309, 8.962, 12.872], [6.982, 8.707, 7.689], [5.445, 3.518, 6.518], [2.453, 7.477, 13.383], [3.17, 2.544, 11.856], [2.313, 3.588, 6.151], [0.058, 5.784, 7.926], [4.281, 6.441, 9.517], [0.699, 3.819, 12.327], [0.138, 5.9, 6.312], [1.889, 1.726, 8.383], [3.192, 6.057, 13.71], [4.656, 7.613, 8.493], [2.694, 6.128, 9.049], [0.868, 7.695, 13.712], [7.954, 4.244, 9.982], [2.177, 0.62, 5.707], [10.296, 10.442, 8.989], [6.448, 5.214, 12.021], [7.176, 10.491, 11.91], [7.74, 2.464, 11.645], [8.821, 9.131, 5.63], [3.919, 3.954, 6.06], [5.776, 3.847, 8.108], [0.394, 7.495, 5.962], [2.238, 0.575, 7.316], [6.264, 9.827, 5.448], [5.828, 9.664, 11.504], [7.304, 8.705, 6.075], [3.165, 1.029, 11.24], [1.195, 5.452, 9.271], [0.152, 6.333, 13.181], [8.778, 0.42, 9.727], [5.693, 5.608, 9.595], [4.258, 6.776, 11.108], [2.216, 3.825, 11.646], [7.601, 5.665, 6.158], [6.919, 4.729, 8.912], [8.337, 0.94, 11.236], [4.493, 0.142, 11.641], [7.612, 5.646, 7.78], [2.897, 5.0, 12.503], [9.173, 5.46, 5.711], [9.75, 0.701, 12.067], [2.057, 3.175, 7.699], [10.387, 9.056, 6.118], [0.48, 9.648, 10.238], [5.102, 0.3, 6.104], [5.478, 6.605, 12.198], [5.566, 8.991, 8.454], [1.828, 4.067, 10.064], [0.488, 10.142, 11.804], [7.634, 4.126, 11.573], [7.103, 7.134, 5.621], [2.728, 5.576, 15.183], [1.957, 2.213, 5.285], [10.381, 5.256, 12.048], [1.336, 4.87, 5.801], [5.933, 9.405, 9.935], [4.802, 6.312, 13.651], [1.921, 0.335, 12.016], [0.243, 5.882, 10.57], [2.849, 1.295, 9.661], [5.952, 8.208, 12.275], [1.07, 9.836, 17.773], [8.454, 1.692, 14.982], [10.015, 2.785, 17.641], [1.367, 7.222, 22.22], [5.111, 7.709, 17.915], [8.133, 1.974, 19.951], [8.367, 5.856, 23.696], [10.117, 4.557, 23.325], [4.869, 1.973, 22.223], [4.869, 5.853, 23.692], [10.188, 3.004, 19.599], [8.421, 7.022, 20.103], [1.669, 6.586, 16.63], [10.244, 6.262, 19.505], [6.615, 9.805, 23.322], [6.62, 4.56, 23.323], [1.007, 4.517, 19.769], [6.365, 0.351, 19.598], [6.616, 8.333, 21.93], [5.063, 1.857, 20.065], [1.366, 1.971, 22.224], [7.168, 0.359, 17.694], [1.366, 8.662, 23.745], [8.365, 0.604, 23.7], [6.43, 6.947, 19.396], [3.37, 8.21, 19.064], [10.115, 9.807, 23.323], [3.118, 3.082, 21.939], [10.117, 3.083, 21.937], [8.364, 8.662, 23.742], [4.87, 3.413, 23.75], [6.975, 3.001, 17.519], [4.52, 10.032, 19.198], [7.022, 5.605, 18.077], [5.211, 4.759, 19.69], [4.864, 0.604, 23.695], [10.117, 8.332, 21.933], [3.117, 8.334, 21.933], [2.267, 0.894, 17.514], [8.366, 7.221, 22.218], [3.144, 4.868, 19.713], [8.841, 4.507, 19.642], [4.866, 7.221, 22.218], [3.118, 4.557, 23.325], [1.278, 1.83, 20.142], [1.368, 5.852, 23.694], [7.555, 4.584, 14.94], [6.938, 3.816, 19.278], [7.846, 8.343, 16.044], [2.992, 6.064, 18.119], [8.448, 9.083, 17.746], [0.16, 5.73, 17.495], [8.368, 3.414, 23.75], [1.987, 9.745, 19.479], [10.114, 5.804, 21.738], [1.548, 7.1, 20.071], [8.367, 1.97, 22.225], [10.179, 8.22, 18.299], [1.366, 3.411, 23.753], [3.11, 0.555, 21.739], [7.103, 8.954, 19.286], [3.117, 5.806, 21.739], [10.113, 0.555, 21.74], [3.086, 1.166, 19.398], [4.867, 8.661, 23.746], [6.614, 0.555, 21.739], [8.444, 1.793, 16.923], [4.618, 7.188, 20.24], [1.364, 0.602, 23.697], [6.619, 5.805, 21.735], [6.62, 3.084, 21.936], [3.116, 9.808, 23.323], [5.025, 5.643, 16.83], [5.667, 3.269, 14.643], [8.783, 7.691, 10.331], [0.618, 7.772, 15.278], [5.674, 9.269, 16.532], [9.976, 2.608, 13.848], [9.719, 0.114, 17.316], [2.383, 8.412, 17.197], [8.634, 6.222, 16.62], [3.191, 3.144, 18.77], [8.977, 7.72, 9.2], [8.04, 10.04, 14.676], [8.574, 7.662, 11.479], [1.677, 3.156, 17.099], [6.61, 3.915, 14.819]]}, "structure_after_r2SCAN": {"cell_angstrom": [10.5, 10.5, 29.0], "elements": "O O O O O O O O O O Si O O Si O Si O Si Si Si O O Si O Si Si O O O O O O O O O Si Si Si Si O O O O Si Si Si Si O O O O O O Si O Si Si Si O Si Si O O O Si O O O O O O O Hf O O Hf O O O Hf Hf O Hf O Hf Hf Hf Hf O Hf O O Hf O O O Hf Hf Hf O O O O O O O O O O O O Hf Hf O Hf Hf O O O Hf O O Hf O O O O O Hf O O O O O O Hf O O Hf O O O O Hf Ag O C O Ag Ag O O Ag O O Ag O Ag C", "tags": "000000101001100110010111001110000001011111110011010100101011101010111111111211222211112211212122112222211112221211221211111121212122122122112222111111111111111", "positions_angstrom": [[5.554, 1.892, 6.224], [6.562, 4.452, 5.715], [10.26, 9.547, 7.661], [0.335, 1.472, 8.78], [4.855, 10.169, 7.588], [3.696, 0.195, 5.247], [8.958, 4.795, 12.329], [0.95, 10.071, 5.334], [0.311, 9.016, 12.817], [6.982, 8.707, 7.689], [5.445, 3.518, 6.518], [2.507, 7.546, 13.141], [3.195, 2.587, 11.813], [2.313, 3.588, 6.151], [0.058, 5.784, 7.926], [4.294, 6.461, 9.542], [0.78, 3.906, 12.383], [0.138, 5.9, 6.312], [1.889, 1.726, 8.383], [3.212, 6.134, 13.587], [4.656, 7.613, 8.493], [2.7, 6.135, 9.102], [0.982, 7.792, 13.658], [7.976, 4.3, 9.979], [2.177, 0.62, 5.707], [10.296, 10.442, 8.989], [6.522, 5.311, 11.994], [7.199, 10.566, 11.832], [7.778, 2.529, 11.631], [8.821, 9.131, 5.63], [3.919, 3.954, 6.06], [5.776, 3.847, 8.108], [0.394, 7.495, 5.962], [2.238, 0.575, 7.316], [6.264, 9.827, 5.448], [5.865, 9.718, 11.495], [7.304, 8.705, 6.075], [3.196, 1.067, 11.224], [1.192, 5.47, 9.307], [0.182, 6.431, 13.218], [8.784, 0.435, 9.691], [5.677, 5.587, 9.582], [4.357, 6.902, 11.089], [2.245, 3.872, 11.616], [7.601, 5.665, 6.158], [6.919, 4.729, 8.912], [8.37, 1.003, 11.212], [4.528, 0.198, 11.606], [7.612, 5.646, 7.78], [2.993, 5.085, 12.331], [9.173, 5.46, 5.711], [9.807, 0.784, 11.98], [2.057, 3.175, 7.699], [10.387, 9.056, 6.118], [0.509, 9.659, 10.212], [5.102, 0.3, 6.104], [5.545, 6.689, 12.207], [5.566, 8.991, 8.454], [1.765, 4.048, 10.039], [0.514, 10.197, 11.77], [7.69, 4.193, 11.588], [7.103, 7.134, 5.621], [2.63, 5.658, 14.985], [1.957, 2.213, 5.285], [10.443, 5.327, 12.11], [1.336, 4.87, 5.801], [5.93, 9.405, 9.927], [4.828, 6.36, 13.614], [1.953, 0.371, 11.982], [0.275, 5.934, 10.601], [2.872, 1.316, 9.635], [6.022, 8.287, 12.293], [1.674, 9.856, 17.504], [9.01, 1.241, 14.996], [10.482, 2.559, 17.526], [1.868, 7.131, 22.053], [5.59, 7.508, 17.693], [8.661, 1.814, 19.815], [8.867, 5.765, 23.529], [10.618, 4.466, 23.158], [5.37, 1.882, 22.056], [5.37, 5.762, 23.525], [10.631, 2.81, 19.469], [9.005, 7.043, 19.639], [1.852, 6.706, 16.617], [10.787, 6.017, 19.343], [7.116, 9.714, 23.155], [7.12, 4.469, 23.156], [1.487, 4.338, 19.668], [6.832, 0.191, 19.431], [7.116, 8.242, 21.763], [5.593, 1.806, 19.892], [1.867, 1.88, 22.057], [7.725, -0.014, 17.618], [1.866, 8.571, 23.578], [8.866, 0.512, 23.532], [6.806, 6.733, 19.111], [3.902, 8.17, 18.803], [10.616, 9.716, 23.156], [3.619, 2.991, 21.771], [10.618, 2.992, 21.77], [8.865, 8.571, 23.575], [5.371, 3.322, 23.582], [7.401, 2.638, 17.496], [4.986, 9.996, 18.924], [7.407, 5.275, 17.885], [5.664, 4.721, 19.566], [5.364, 0.512, 23.528], [10.618, 8.241, 21.766], [3.618, 8.243, 21.766], [2.799, 0.937, 17.292], [8.867, 7.13, 22.05], [3.54, 4.892, 19.576], [9.281, 4.351, 19.532], [5.367, 7.13, 22.051], [3.619, 4.466, 23.158], [1.792, 1.729, 19.965], [1.868, 5.761, 23.526], [7.485, 4.056, 14.73], [7.349, 3.607, 19.201], [8.462, 7.914, 16.456], [3.346, 6.03, 17.9], [9.111, 8.704, 18.08], [0.626, 5.353, 17.356], [8.868, 3.323, 23.582], [2.489, 9.683, 19.222], [10.615, 5.713, 21.57], [2.076, 6.9, 19.928], [8.868, 1.879, 22.058], [11.015, 7.844, 17.955], [1.867, 3.32, 23.585], [3.61, 0.464, 21.571], [7.421, 8.776, 19.306], [3.618, 5.715, 21.571], [10.613, 0.464, 21.572], [3.596, 1.177, 19.19], [5.367, 8.57, 23.579], [7.115, 0.464, 21.571], [8.927, 1.474, 16.939], [5.066, 7.131, 20.051], [1.865, 0.511, 23.53], [7.119, 5.714, 21.568], [7.12, 2.993, 21.768], [3.616, 9.717, 23.156], [5.265, 5.072, 16.945], [5.488, 2.873, 15.017], [8.775, 7.7, 10.384], [0.88, 8.017, 15.215], [6.275, 9.068, 16.324], [10.238, 2.577, 13.955], [10.223, -0.129, 17.585], [2.981, 8.421, 16.925], [9.098, 5.641, 16.49], [3.685, 3.152, 18.615], [8.947, 7.732, 9.242], [8.846, 9.53, 15.02], [8.588, 7.666, 11.531], [2.122, 3.29, 16.916], [6.492, 3.457, 14.918]]}, "run_times": ["melt and quench of 2 cells with the learned potential PET-MAD, 64 runs (159 atoms): 2,135 to 7,452 s each on 4 vCPUs (AMD EPYC, Intel Xeon).", "r²SCAN relaxation, 126 runs (159 atoms): 114 to 886 s each on 16 vCPUs (AMD EPYC, Intel Xeon).", "HSE06 single point, 4 runs (159 atoms): 567 to 666 s each on 16 vCPUs (AMD EPYC, Intel Xeon)."]}